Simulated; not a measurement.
{"formula": "TlU3O9", "space_group": "Cmmm", "property": "magnetic ordering temperature, exchange couplings and magnons", "method": {"name": "r²SCAN+U (U = 1 eV on uranium) fit to collinear orders' energies, with a classical Monte Carlo", "program": "The DFT code and UppASD 6.0.2", "known_error": "Our tests had too few crystals with such spins to give its error."}, "notes": ["The couplings are from the energies of collinear orders, with the relaxed crystal held. 12 runs were made, in cells of up to 52 atoms. The k-meshes have 12 to 27 points.", "The Curie–Weiss temperature is much rougher than an ordering temperature, and can have the wrong sign where couplings compete.", "With the same couplings, quantum spins S would have mean-field and Curie–Weiss temperatures (S + 1)/S times as large as these classical ones.", "With a U the couplings and magnons may still be too strong. Classical spins order too low, which can hide that in the temperature.", "An element's sites are numbered as they come in the structure.", "The remaining notes are on the crystal's structure and ground state.", "The ground state's moments on uranium are the spins alone, without the orbital moments that spin–orbit coupling brings. The real moments on uranium, and their order, may be quite different, or they may vanish.", "In our tests on UO₂, CeO₂ and CeF₃, the gap in r²SCAN+U was about 1 to 3 eV too narrow (against the measured gaps in Chen and Kaltsoyannis, J. Phys. Chem. C 126, 11426, 2022; Lukens et al., Chemical Science, 2023; and Itoh et al., Journal of Luminescence, 2009).", "With spin–orbit coupling a gap in r²SCAN+U is usually too narrow, so it needn't be nearer the real one than the gap without.", "r²SCAN+U can choose the wrong magnetic order, or give one to a crystal that really has none.", "With a U, an order of the f orbitals can distort a crystal far more than it really does."], "caution": "Some of these results are doubtful; see the notes after them.", "values": {"neel_temperature_K": null}, "structure": {"cell": {"a": 8.106, "b": 13.835, "c": 4.167}, "sites": [["Tl", "2a", 0, 0, 0], ["U", "2c", 0.5, 0, 0.5], ["U", "4f", 0.25, 0.25, 0.5], ["O", "2b", 0.5, 0, 0], ["O", "4e", 0.25, 0.25, 0], ["O", "4j", 0, 0.2102, 0.5], ["O", "8q", 0.1981, 0.3937, 0.5]], "relaxed_in": "r²SCAN+U (U = 1 eV on uranium)", "starting_structure": "a calculated one from the Alexandria database"}, "ground_state": {"method": "r²SCAN+U", "program": "dft", "energy_above_hull_meV_per_atom": 36, "magnetic_order": "antiferromagnetic"}, "notes_on_the_results": {"notes": ["Because of the f moments of U, none of the figures below is given as a value.", "They are fitted to E = −Σ J e·e over pairs of unit vectors, so a positive J favours parallel spins. There are 4 couplings, out to 8.3 Å, which take in those of longer bonds. The fit misses the energies by 0.00 meV per spin, where those energies span 8.3 meV per spin. The spins are U1 1.0 μB, by the orders' net moments. Spin–orbit coupling is left out, and the functional describes the f moments of U badly, so what follows may be far from the truth.", "The chief couplings in meV, each with the first atom's number of such neighbours and how their spins lie: U1–U1 −4.06 (2 at 4.17 Å, opposed), +0.05 (4 at 8.02 Å, parallel), 0.00 (2 at 8.11 Å, parallel), +0.07 (2 at 8.33 Å, parallel).", "All of one atom's couplings add up to: U1 +8.48 meV. In such a sum each counts as positive where it favours this order. In the model, parallel spins lie 8.1 meV per spin above this order, with the structure held.", "In the model this order is stable against every small turn, so no spiral, canting or other order lies lower.", "In a classical Monte Carlo (UppASD) it orders at 7.1 K, against 33 K in mean field. Its couplings of over a twentieth of the strongest join the spins only into chains. The Monte Carlo's figure then rests on what little holds the order together, and on the shape of the sample that was simulated, so it isn't given as a value. Whether and where the real crystal orders would also depend on quantum fluctuations and on the anisotropy, which is left out. The Curie–Weiss temperature is −30 K for these classical spins.", "Magnons, by UppASD's linear spin-wave theory without anisotropy: their band is 18 meV wide, and long waves travel at 11 km/s in the fastest direction and 1.5 in the slowest.", "The remaining notes are on the crystal's structure and ground state.", "The crystal's relaxation began in space group P6/mmm with 13 atoms in the primitive cell, and didn't keep that symmetry."]}, "run_times": {"this_property": ["r²SCAN+U single point, 2 runs (26 atoms, 3×3×3 k-mesh, spin-polarised): 2.3 to 2.4 min each on 4 vCPUs (Intel Xeon).", "r²SCAN+U single point, 10 runs (52 atoms, spin-polarised): from 78 s to 3.7 min (both of those: 18 k-points) on 16 vCPUs, summing to 24 min.", "UppASD, classical Heisenberg Monte Carlo temperature scan with the model's ground state and spin waves (2 spins and 10 couplings per cell, supercells of some thousands of spins): 22 s on 16 vCPUs (AMD EPYC).", "Together these used 6.7 vCPU-hours."]}}